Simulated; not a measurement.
{"formula": "Ag2ZnSnS4", "space_group": "I-4", "property": "point defect", "of": {"defect": "Mn on Sn's site"}, "method": {"name": "HSE06 supercell at one k-point, with the atoms held where r²SCAN left them after a search in PBEsol, and corrected for its size", "program": "VASP 6.6.1, with our DFT code for the band gap and the permittivities, and pydefect 0.10.1 for the correction", "known_error": "Twelve levels of V to Ni in five semiconductors, none an oxide or halide, lay 0.2 eV too near the valence band on average and up to 0.75."}, "notes": ["Charges from +3 to −3 were calculated, in a supercell of 48 atoms whose images lie 10.7 Å apart. There, at one mean-value k-point, away from Γ, VASP relaxed 39 defect structures with PBEsol, and then, with r²SCAN, the best at each charge that the defect held. A relaxation stops, often at its first step in the second functional, once it is predicted to gain under 4 meV more in the first or 8 meV in the second, and that gain is counted. One that runs out of steps may have up to 50 meV left. The size correction (after Kumagai and Oba) uses a static permittivity of 9.5 to 9.9 by axis.", "Where Mn has a partly filled d or f shell, its levels are less sure, since its structures and spins come from semilocal functionals, and a hybrid too can misplace such a shell.", "Only the nearest neighbours are listed, so longer bonds may be left out.", "The remaining notes are on the crystal's structure and ground state.", "r²SCAN puts Cu's and Ag's filled d levels too high, so such a compound's gap is typically 0.6 to 1.1 eV too narrow, and can close."], "structure": {"cell": {"a": 5.818, "c": 10.861}, "sites": [["Ag", "2a", 0, 0, 0], ["Ag", "2c", 0, 0.5, 0.25], ["Zn", "2b", 0, 0, 0.5], ["Sn", "2d", 0, 0.5, 0.75], ["S", "8g", 0.2238, 0.2448, 0.6213]], "relaxed_in": "r²SCAN", "starting_structure": "a calculated one from the Alexandria database"}, "values": {"host_band_gap_eV": 1.63, "stable_charges": [0, -1, -2], "transition_levels": [{"charges": "0/-1", "above_valence_band_eV": 0.53, "below_conduction_band_eV": 1.1}, {"charges": "-1/-2", "above_valence_band_eV": 1.04, "below_conduction_band_eV": 0.59}]}, "ground_state": {"method": "r²SCAN", "program": "our DFT code", "energy_above_hull_meV_per_atom": 0, "magnetic_order": "none"}, "notes_on_the_results": {"notes": ["VASP then ran HSE06 on five of the defect's structures and on the perfect cell, with the atoms held. Those are the states that were stable in r²SCAN or might become so, with any other spin that lay lowest in PBEsol but that neither of the two could hold, and the hybrid hasn't tested any other charge. The valence-band top is the perfect cell's highest level, moved by r²SCAN's step from its k-point to the true top, and the gap of 1.6 eV is HSE06's by our DFT code. These values leave out spin–orbit coupling, which hardly changes the ground state's gap.", "As the Fermi level rises through the gap, the defect's charge goes from 0 to −1, then −2. (0/−1) lies 0.53 eV above the valence-band top and 1.10 eV below the conduction-band bottom. (−1/−2) lies 1.04 eV above the valence-band top and 0.59 eV below the conduction-band bottom. No positive state was found to be stable in the gap (though the crossing (+1/0) lies only 0.10 eV inside the valence band).", "Counting from the valence-band top, the study from r²SCAN's energies, in the same gap, has (+1/0) at 0.37 eV; (0/−1) at 0.93 eV; (−1/−2) at 1.42 eV.", "At a charge of 0, with three unpaired electrons and 80% of the atoms' spin on one Mn, it has 4 S at 2.28 Å, where Sn had 4 S at 2.42 Å. At a charge of −1, with four unpaired electrons and 92% of the atoms' spin on one Mn, it has 4 S at 2.32 Å, where Sn had 4 S at 2.42 Å. At a charge of −2, with five unpaired electrons and 97% of the atoms' spin on one Mn, it has 4 S at 2.39 Å, where Sn had 4 S at 2.42 Å.", "In HSE06 some of the charge is in a band at a charge of +3, so that state is left out."]}, "run_times": {"this_property": ["Our DFT code, r²SCAN single point (8 atoms, 4×4×4 k-mesh): 9 s on 4 vCPUs (AMD EPYC).", "Our DFT code, HSE06 single point with band energies (8 atoms, 75 k-points, bands at 1 k-point): 49 s on 16 vCPUs (AMD EPYC).", "Our DFT code, r²SCAN single point with band energies (8 atoms, 5×5×5 k-mesh, bands at 4 k-points): 9 s on 4 vCPUs (AMD EPYC).", "Our DFT code, r²SCAN DFPT Γ-point phonons, permittivity and Born charges with their ground state (8 atoms, 128 k-points, 432-point k-mesh for the density and further k-points of its own for the field's response): 92 s on 16 vCPUs (AMD EPYC).", "pydefect, finite-size charge corrections, 46 runs: 2 to 4 s each on 4 vCPUs, summing to 1.8 min.", "Its runs, timed or not, include those on the perfect crystal, and the semilocal search for the defect's structures."]}}